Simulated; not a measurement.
{"formula": "Ba2SrUO6", "space_group": "P2_1/c", "property": "orbital make-up of the electronic states", "method": {"name": "r²SCAN, with Löwdin's projections of the states", "program": "our DFT code", "known_error": "In our tests on 61 crystals, our DFT code and VASP agreed within 0.05 eV on a centre and 1 point on a share nine times in ten, but another choice of orbitals often changes a share by 10 to 60% of itself, and typically moves a centre by 0.1 eV, or by 0.3 for an early metal's d and 0.7 for a metal's p."}, "notes": ["Our DFT code projects the states on free atoms' orbitals, made orthogonal by Löwdin's method, and our own script averages over energy, so counts and shares are approximate.", "A shell's centre is the mean energy of the middle 80% of its filled states, over all its element's atoms, and its marks are the means around their 10% and 90% points. Its count includes its share of the bonds, so a formally empty shell has one too.", "What a shell has below the lowest energy that is counted, as in the 2s bands of N, O and F, is left out, so its count can be short.", "Energies are from the valence-band top, and states are counted down to −12 eV, or −17 for Ba 5p. A shell may have gaps between its marks, so its centre is a mean and needn't be a level. Weight in a distant band can pull a mark far out, and the centre too.", "In reality the 5f states of U are much changed by spin–orbit coupling and by correlation, which are left out, so their figures are only a rough guide.", "The shares of the highest filled and the lowest empty state are means over any states that are degenerate with them. Those within 0.3 eV can differ, since a flatter band nearby can outweigh that state.", "The rest of the states lies in shells that aren't named, such as most elements' outer s, or in no orbital, as between the atoms. Most metals' empty p shells aren't projected on, so their neighbours' counts and shares take in part of that weight.", "The empty d shells of Ba and Sr are projected on for the shares, and not for the counts.", "The d shells of Ba, Sr and U are wide enough to take in part of the neighbours' states, so their weight in the filled states can be too high.", "These states are calculated without spin–orbit coupling, which would split Ba 5p.", "The remaining notes are on the crystal's structure and ground state.", "Where empty 5f levels set the gap, that in r²SCAN can be far narrower than a hybrid functional's, and we haven't tested it against measurement.", "With spin–orbit coupling a gap in r²SCAN is usually too narrow, so it needn't be nearer the real one than the gap without."], "values": {"filled_shells": {"Ba 5p": {"electrons_per_atom": 5.9, "centre_eV": -10.69, "lower_mark_eV": -10.9, "upper_mark_eV": -10.0}, "U 6d": {"electrons_per_atom": 1.8, "centre_eV": -2.64, "lower_mark_eV": -4.5, "upper_mark_eV": -2.2}, "U 5f": {"electrons_per_atom": 2.5, "centre_eV": -1.5, "lower_mark_eV": -2.0, "upper_mark_eV": -0.3}, "O 2p": {"electrons_per_atom": 4.9, "centre_eV": -1.51, "lower_mark_eV": -2.8, "upper_mark_eV": -0.3}}, "shares_within_0.3_eV_of_the_valence_band_top_percent": {"O 2p": 82, "U 5f": 6, "Ba 5d": 2, "Sr 4d": 1, "the rest": 8}, "shares_within_0.3_eV_of_the_conduction_band_bottom_percent": {"U 5f": 98, "Ba 5d": 1}, "shares_of_the_highest_filled_state_percent": {"O 2p": 80, "U 5f": 10, "Ba 5d": 1, "the rest": 10}, "shares_of_the_lowest_empty_state_percent": {"U 5f": 98, "Ba 5d": 1}}, "structure": {"cell": {"a": 6.254, "b": 6.301, "c": 10.81, "beta": 125.09}, "sites": [["Ba", "4e", 0.2578, 0.0336, 0.7491], ["Sr", "2a", 0, 0, 0], ["U", "2d", 0.5, 0, 0.5], ["O", "4e", 0.1845, 0.0302, 0.2732], ["O", "4e", 0.2782, 0.6914, 0.043], ["O", "4e", 0.3634, 0.2343, 0.0524]], "relaxed_in": "r²SCAN", "starting_structure": "a calculated one from the Materials Project"}, "ground_state": {"method": "r²SCAN", "program": "our DFT code", "energy_above_hull_meV_per_atom": 0, "magnetic_order": "none"}, "notes_on_the_results": {"notes": ["The highest energy at which Ba 5p holds most of the states is −10.42 eV, and the next band begins 7.20 eV above that."]}, "run_times": {"this_property": ["Our DFT code, r²SCAN single point with density of states, 2 runs (20 atoms, 48 k-points, 567-point k-mesh for the density of states): 45 to 46 s each on 16 vCPUs (AMD EPYC).", "Of these, the runs added for the analysis of the shells (methods run: r²SCAN) used 12 vCPU-minutes.", "Of these, the runs added for the analysis of the band edges (methods run: r²SCAN) used 12 vCPU-minutes.", "A calculation may also rest on runs that weren't added for it."]}}